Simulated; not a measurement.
{"formula": "TiOF", "space_group": "P2/m", "property": "relaxed structure and formation energy", "method": {"name": "r²SCAN+U (U = 1.4 eV on Ti)", "program": "dft", "known_error": "On oxides and halides with a U in our tests, it missed measured formation enthalpies by 0.03 eV per atom and volumes by 1% on average. Its competing phases and elements may have used any of our builds. Put on one zero, their energies agreed within 0.13 meV per atom in nine of ten, but about one magnetic run in fifty ended in another state."}, "notes": ["A learned potential took the relaxation's first steps, and DFT finished it. No distortion of lower symmetry was looked for, except any that an order of spins or orbitals brings, so the crystal may be unstable against one.", "The hull is built from a list of measured and predicted phases of these elements, in the same method. Most of those were relaxed by a learned potential and then loosely by DFT, which in a few left the potential's cell as it was.", "The energies of the metals with a U, and of O₂, F₂ and Cl₂, each have a shift that is fitted to measured formation enthalpies.", "In our tests on fluorides of Cr and Co, the method favoured the metal's higher valence by about 0.2 eV per metal atom, which bears on the energy above the hull.", "The formation energy is relative to Ti's fitted energy, O₂'s fitted energy and F₂'s fitted energy.", "Its gap is called direct or indirect in the zone of the magnetic cell, which is twice as large as the crystal's primitive cell and folds its bands.", "In our tests on six oxides and oxyhalides of Ti or V with one d electron, the gap in r²SCAN with a U was 0.1 to 0.7 eV too narrow in three, but about 0.8 too wide in the three whose measured gaps are only 0.1 to 0.2 eV.", "r²SCAN+U can choose the wrong magnetic order, or give one to a crystal that really has none.", "A U can give moments to a compound with one d electron that really has none, as it does the metal SrVO₃, and VO₂, whose ions really pair.", "With a U, an order of the d orbitals can distort a crystal far more than it really does."], "caution": "Some of these results are doubtful; see the notes after them.", "structure": {"cell": {"a": 2.859, "b": 2.957, "c": 3.948, "beta": 91.86}, "sites": [["Ti", "1a", 0, 0, 0], ["O", "1e", 0.5, 0.5, 0], ["F", "1c", 0, 0, 0.5]], "relaxed_in": "r²SCAN+U (U = 1.4 eV on Ti)", "before_relaxation": {"source": "a calculated one from the Materials Project", "space_group": "P4/mmm", "cell": {"a": 2.862, "c": 3.935}, "sites": [["Ti", "1a", 0, 0, 0], ["O", "1c", 0.5, 0.5, 0], ["F", "1b", 0, 0, 0.5]]}}, "values": {"formation_energy_eV_per_atom": -3.334, "energy_above_hull_meV_per_atom": 65, "band_gap_eV": 0.4, "gap_is_direct": false, "least_direct_gap_eV": 0.92, "density_g_per_cm3": 4.13, "volume_Å3_per_atom": 11.12, "magnetic_order": "antiferromagnetic", "kind_of_order_is_decided_in_this_method": true, "net_moment_μB_per_formula_unit": 0.0, "dimensions_of_bonding": 3, "is_polar": false, "nearest_neighbours_Å": {"Ti–F": 1.97, "Ti–O": 2.06}, "neighbours": {"Ti": "2 F at 1.97 Å and 4 O at 2.06 Å [TiF₂O₄ octahedron]", "O": "4 Ti at 2.06 Å", "F": "2 Ti at 1.97 Å (180° apart)"}, "shortest_distances_of_other_pairs_Å": {"Ti–Ti": 2.86}, "lowest_mixture_of_other_formulas": [{"formula": "Ti2O3", "space_group": "Immm", "share_of_atoms": 0.556, "formation_energy_eV_per_atom": -3.146, "structure_is_from": "OQMD"}, {"formula": "TiF3", "space_group": "C2/c", "share_of_atoms": 0.444, "formation_energy_eV_per_atom": -3.682, "structure_is_from": "the Materials Project"}], "energy_above_that_mixture_meV_per_atom": 50}, "measured": ["Measured on TiOF (rutile, P42/mnm): density 4.22 g/cm³ (X-ray density, X-ray cell)."], "notes_on_the_results": {"notes": ["The crystal's relaxation began in space group P4/mmm with 3 atoms in the primitive cell, and didn't keep that symmetry.", "Through its 4 O and 2 F, Ti shares edges with 4 Ti, and corners with 6 Ti (Ti–F/O–Ti 180°).", "The crystal lies 65 meV per atom above another structure of this formula, one from our own calculations in space group Pmn2_1. That structure has a formation energy of −3.400 eV per atom and 11.7 Å³ per atom, and is listed with 6 atoms in its primitive cell. On its own mesh of k-points, that structure's gap is 1.6 eV in r²SCAN+U (a full calculation may find another magnetic order, and a gap that differs by about 1 eV).", "Occupations of the d shells' natural orbitals, out of 1 for each spin, with U = 1.4 eV on Ti: Ti, majority 0.88, 0.21, 0.19, 0.16, 0.11 and minority 0.20, 0.18, 0.15, 0.10 × 2.", "The electrons with a U may settle in several states, and this is the lowest that a search found in this cell. The orbitals with a U have less symmetry than the starting structure, and the atoms were free to follow."]}, "run_times": {"relaxation_and_ground_state": ["r²SCAN+U single point (3 atoms, 256 k-points, spin-polarised): 4 s on 4 vCPUs (AMD EPYC).", "r²SCAN+U search for the lowest filling of the orbitals, 3 runs (spin-polarised, light settings): from 5 s (6 atoms, 45 k-points) to 28 s (3 atoms, 72 k-points) on 4 vCPUs (AMD EPYC), summing to 59 s.", "r²SCAN+U single point, 20 runs: from 6 s (3 atoms, 256 k-points, spin-polarised) to 26 s (3 atoms, 768 k-points, spin-polarised, light settings) on 4 vCPUs (AMD EPYC), summing to 3.7 min.", "r²SCAN+U single point, 5 runs (spin-polarised): from 8 s (12 atoms, 216 k-points, light settings) to 26 s (6 atoms, 3,456 k-points) on 16 vCPUs (AMD EPYC), summing to 61 s.", "r²SCAN+U relaxation (3 atoms, 1,134 k-points, spin-polarised, 8 steps): 45 s on 4 vCPUs (AMD EPYC).", "r²SCAN+U relaxation, 8 runs (spin-polarised): from 10 s (6 atoms, 250 k-points, 6 steps) to 41 s (3 atoms, 6,120 k-points, 6 steps) on 16 vCPUs (AMD EPYC), summing to 3.2 min.", "r²SCAN+U single point with band energies, 3 runs (6 atoms, 3,456 k-points, spin-polarised): from 17 s (bands at 49 k-points) to 20 s (bands at 482 k-points) on 16 vCPUs (AMD EPYC), summing to 56 s.", "Together these used 1.7 vCPU-hours."]}}